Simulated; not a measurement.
{"subject": "A step of wet etching: the Si–H bond of SiH(SiH₃)₂–H, attacked in water by water, with 3 further water molecules", "context": "The cluster is a free molecule that stands for one site of silicon, with no lattice to hold it. The etchant is met in rinses and every aqueous bath. Clusters and etchants are crossed systematically, so this needn't be a workable etch, and one step's rate isn't a film's etch rate.", "cluster_smiles": "[SiH3][SiH:1]([SiH3])[H:2]", "etchant_smiles": "[OH2:3]", "numbered_atoms": "1 is the centre, 2 leaves it, and 3 or an atom like it attacks. Protons on N, O, S and halogens are free to move, so the names are of the starting forms.", "total_charge": 0, "method": {"search": "A learned potential (OrbMol-v2), with a correction for the solvent that we fitted to DFT, searched at random for the complexes, intermediates and saddles, with protons passing directly or by way of the other molecules. It kept only paths on which the named etchant breaks the named bond, though a water may bind the centre too, and which leave the cluster's other bonds whole. So an attack by another of the molecules, on another bond or on a capping group may be faster. Most of that search ran on a quicker network that we taught to copy the potential, which then refined the lowest. All structures are closed shells, so no path by way of radicals, or of the solid's own electrons and holes, was searched.", "structures_and_vibrations": "B3LYP-D4 in PySCF, in a C-PCM continuum of water with SMD's radii (but at least 2 Å for metals), then converged the lowest candidates, followed each saddle downhill to both its ends by relaxations in short steps, and gave the vibrations, by differences of its forces. Its basis is def2-SVP on H to F, and def2-TZVP on heavier atoms without the main groups' f functions, with diffuse functions on N, chalcogens and halogens. Every structure, vibration and energy here is from DFT or beyond. ", "energies": "Final energies are single points by PySCF, in the def2-TZVPD basis with density fitting, in SMD's continuum of water at 25 °C, with SMD18's radii for Br and I and at least 2 Å for each metal. Elements past Kr have def2's scalar-relativistic core potentials, and there is no other relativity, no spin–orbit coupling and no counterpoise correction. The second continuum is C-PCM, with 1.2 times the van der Waals radii (1.32 Å for H, and at least 2.4 Å for metals) and no surface tensions. The values in a vacuum are on the same structures. There most ions with two or more negative charges don't bind their last electrons, which only the basis holds in. CCSD(T) is a composite estimate of its basis limit in a vacuum, with ωB97M-V's solvation energy added: Hartree–Fock in quadruple zeta, MP2's correlation extrapolated from triple and quadruple zeta (both by PySCF), and Psi4's DLPNO-CCSD(T) less its local MP2 in triple zeta, with its normal cut-offs, but for a tight one on pairs and looser ones on triples. The bases are jun-cc-pV(n+d)Z for H, B to F and Al to Cl, cc-pwCVnZ for the d block, and aug-cc-pwCVnZ less its highest diffuse shell for the heavier p block, with core potentials from Cu on. The d block's outer cores and the heavier p block's d shells are correlated, and other cores are frozen. On 14 small reactions of ours, the local approximation was 0.014 eV (0.6% of their mean size) from canonical CCSD(T) on average, and at most 0.04 eV (3%), and bound every complex a little too weakly.", "charges_and_bond_orders": "Charges, Wiberg's bond orders (both in intrinsic atomic orbitals) and frontier levels are ωB97M-V's in SMD. Atoms are numbered by their lines in that point's own structure, and angles are in degrees.", "free_energies": "A free energy adds to each method's energy the zero-point and thermal terms of a rigid rotor and harmonic oscillator, with Grimme's free-rotor entropy for soft modes, at 1 mol/L. Each state is the lowest arrangement that was found for it, with no symmetry number or entropy of conformers, so values are for one bond. Changes of conformer and of hydrogen bonds, the moves of protons away from an intermediate's centre or within the reactants' and products' complexes, and a metal's uptake of water are all taken to be fast.", "barriers_and_rates": "The barrier is the largest rise in free energy along the path, from the separate reactants, their complex, or any intermediate that is reached before that rise's top. B3LYP-D4, with estimated thermal terms, judges which minima off the path are so reached. But where such a minimum seemed deep enough to raise the barrier, and its way in lay within about 30 kJ/mol of that top, ωB97M-V at 25 °C settles it for all methods. Every method's barrier is along the path that is lowest by ωB97M-V, which needn't be its own lowest. Rates are Eyring's, with no tunnelling or recrossing. The continuum is that of pure water at 25 °C at every temperature, which is a rough stand-in for a hot or concentrated bath, and its own entropy is counted in the energy. Bringing molecules together costs a gas's entropy here, so a barrier from the separate reactants probably grows too fast with temperature, by roughly 15 kJ/mol in 100 K, and these rates give no reliable activation energy."}, "known_errors": "These calculations missed their check against measurements, in every method. On 31 measured rates of molecules in water, ωB97M-V's barriers are 13 kJ/mol (17%) off on average, which is over a hundredfold in rate. It orders 49 of 53 clearly different pairs of molecules' rates rightly, but its differences are about as far off as the measured ones are large. Against 19 etch rates of Si, Ge and their compounds, each taken as one site's barrier, it's 27 kJ/mol (30%) off, and orders only 16 of 21 clear pairs rightly, so it doesn't predict selectivities. Its 22 activation energies are 30 kJ/mol (51%) too low on average. No molecule tested an oxidation, fluoride's attack on Si, or any bond of Si or Ge but Si–O, and nothing tested HfO₂, ZrO₂, a low-k film or any III–V compound but AlN. For Si–Si and Si–H bonds, ωB97M-V's barriers are 4 kJ/mol (5%) off on average against five etch rates of silicon, in baths with no oxidant. In our own tests, three new searches in place of the one, with an earlier and less thorough way of following them up, moved 102 barriers by 4 kJ/mol (6%) on average, 13 of them by over 10, and by at most 26. Converging and vibrating the structures again in a triple-zeta basis on every atom moved 21 smaller cases' barriers by 1.2 kJ/mol (1.4%) on average, and by at most 4. The forces leave out the grid's response. Adding it, on a finer grid, moved 34 structures' free energies by 0.3 kJ/mol on average (0.4% of a typical barrier), and by at most 3.", "separate_reactants": {"about": "The zero of every level is the cluster alone at 1 mol/L, and the etchant together with its waters at 13.8 mol/L, which is pure water's 55.3 shared among such clusters, each in the continuum.", "cluster": {"centre": "Si2", "centre's_charge": 0.2, "centre's_neighbours": [{"atoms": "Si2–H7", "group": "H, which leaves", "length_ang": 1.489, "bond_order": 0.96, "charge": -0.11}, {"atoms": "Si2–Si1", "group": "SiH₃", "length_ang": 2.347, "bond_order": 1.01, "charge": 0.4, "angle_from_the_leaving_atom": 110}, {"atoms": "Si2–Si3", "group": "SiH₃", "length_ang": 2.348, "bond_order": 1.01, "charge": 0.4, "angle_from_the_leaving_atom": 110}, {"atoms": "Si2–H8", "group": "H", "length_ang": 1.489, "bond_order": 0.96, "charge": -0.11, "angle_from_the_leaving_atom": 108}], "highest_filled_eV": -9.796, "lowest_empty_eV": 1.121}, "etchant_with_its_waters": {"molecules": "4 H₂O", "highest_filled_eV": -11.552}}, "mechanism": "associative: the centre takes a new group, and the bond breaks afterwards", "lowest_path_found": [{"point": "the reactants' complex", "molecules": "Si₃H₈ + 4 H₂O", "free_energy_at_25_C_kJ_per_mol": {"ωB97M-V": 22.4, "PBE0-D3(BJ)": 22.3, "r²SCAN-D4": 22.1, "LC-ωPBE-D3(BJ)": 21.9, "CCSD(T)": 24.8, "ωB97M-V in C-PCM": 28.5}, "energy_without_thermal_terms_by_ωB97M-V_kJ_per_mol": -18.7, "centre": "Si2", "centre's_charge": 0.19, "centre's_neighbours": [{"atoms": "Si2–H4", "group": "H, which leaves", "length_ang": 1.485, "bond_order": 0.96, "charge": -0.11}, {"atoms": "Si2–Si1", "group": "SiH₃", "length_ang": 2.348, "bond_order": 1.01, "charge": 0.4, "angle_from_the_leaving_atom": 110}, {"atoms": "Si2–Si3", "group": "SiH₃", "length_ang": 2.347, "bond_order": 1.01, "charge": 0.4, "angle_from_the_leaving_atom": 110}, {"atoms": "Si2–H12", "group": "H", "length_ang": 1.49, "bond_order": 0.96, "charge": -0.11, "angle_from_the_leaving_atom": 108}]}, {"point": "saddle 1", "what": "Between the two ends of its descents, Si2–O8 forms, H17 moves from O8 to O5 and H21 moves from O5 to O7.", "unstable_mode_per_cm": "303i", "that_mode_mostly_changes": ["O5–H21", "O7–H21"], "free_energy_at_25_C_kJ_per_mol": {"ωB97M-V": 123.1, "PBE0-D3(BJ)": 114.0, "r²SCAN-D4": 106.7, "LC-ωPBE-D3(BJ)": 122.2, "CCSD(T)": 139.8, "ωB97M-V in C-PCM": 130.8}, "energy_without_thermal_terms_by_ωB97M-V_kJ_per_mol": 78.6, "note": "By ωB97M-V, with the thermal terms, it lies under a neighbouring minimum, and so is no barrier from that side.", "centre": "Si2", "centre's_charge": 0.38, "centre's_neighbours": [{"atoms": "Si2–H4", "group": "H, which leaves", "length_ang": 1.496, "bond_order": 0.91, "charge": -0.16}, {"atoms": "Si2–Si1", "group": "SiH₃", "length_ang": 2.347, "bond_order": 0.97, "charge": 0.35, "angle_from_the_leaving_atom": 120}, {"atoms": "Si2–Si3", "group": "SiH₃", "length_ang": 2.346, "bond_order": 0.97, "charge": 0.34, "angle_from_the_leaving_atom": 122}, {"atoms": "Si2–O8", "group": "OH", "length_ang": 1.957, "bond_order": 0.32, "charge": -0.86, "hydrogen_bonds_accepted": 2, "angle_from_the_leaving_atom": 88}, {"atoms": "Si2–H12", "group": "H", "length_ang": 1.586, "bond_order": 0.74, "charge": -0.28, "angle_from_the_leaving_atom": 92}], "other_changing_bonds": [{"atoms": "O5–H17", "length_ang": 1.031, "bond_order": 0.65}, {"atoms": "O5–H21", "length_ang": 1.307, "bond_order": 0.34}, {"atoms": "O7–H21", "length_ang": 1.132, "bond_order": 0.5}, {"atoms": "O8–H17", "length_ang": 1.54, "bond_order": 0.2}]}, {"point": "intermediate 1", "what": "an adduct", "molecules": "Si₃H₉O⁻ + H₃O⁺ + 2 H₂O", "free_energy_at_25_C_kJ_per_mol": {"ωB97M-V": 123.6, "PBE0-D3(BJ)": 114.3, "r²SCAN-D4": 107.2, "LC-ωPBE-D3(BJ)": 123.0, "CCSD(T)": 139.5, "ωB97M-V in C-PCM": 130.5}, "energy_without_thermal_terms_by_ωB97M-V_kJ_per_mol": 79.7, "centre": "Si2", "centre's_charge": 0.37, "centre's_neighbours": [{"atoms": "Si2–H4", "group": "H, which leaves", "length_ang": 1.495, "bond_order": 0.91, "charge": -0.16}, {"atoms": "Si2–Si1", "group": "SiH₃", "length_ang": 2.348, "bond_order": 0.97, "charge": 0.35, "angle_from_the_leaving_atom": 121}, {"atoms": "Si2–Si3", "group": "SiH₃", "length_ang": 2.347, "bond_order": 0.97, "charge": 0.35, "angle_from_the_leaving_atom": 121}, {"atoms": "Si2–O6", "group": "OH", "length_ang": 1.972, "bond_order": 0.31, "charge": -0.86, "hydrogen_bonds_accepted": 2, "angle_from_the_leaving_atom": 84}, {"atoms": "Si2–H12", "group": "H", "length_ang": 1.579, "bond_order": 0.75, "charge": -0.28, "angle_from_the_leaving_atom": 93}]}, {"point": "saddle 2", "what": "Between the two ends of its descents, Si2–H4 breaks, H21 moves from O7 to O8 and H22 moves from O8 to H4.", "unstable_mode_per_cm": "481i", "that_mode_mostly_changes": ["O7–H21", "O8–H21"], "free_energy_at_25_C_kJ_per_mol": {"ωB97M-V": 127.8, "PBE0-D3(BJ)": 118.0, "r²SCAN-D4": 110.8, "LC-ωPBE-D3(BJ)": 125.9, "CCSD(T)": 145.0, "ωB97M-V in C-PCM": 137.3}, "energy_without_thermal_terms_by_ωB97M-V_kJ_per_mol": 87.6, "centre": "Si2", "centre's_charge": 0.48, "centre's_neighbours": [{"atoms": "Si2–H4", "group": "H, which leaves", "length_ang": 1.691, "bond_order": 0.55, "charge": -0.32}, {"atoms": "Si2–Si1", "group": "SiH₃", "length_ang": 2.353, "bond_order": 0.95, "charge": 0.32, "angle_from_the_leaving_atom": 82}, {"atoms": "Si2–Si3", "group": "SiH₃", "length_ang": 2.342, "bond_order": 0.96, "charge": 0.36, "angle_from_the_leaving_atom": 84}, {"atoms": "Si2–O6", "group": "OH", "length_ang": 1.815, "bond_order": 0.45, "charge": -0.94, "hydrogen_bonds_accepted": 1, "angle_from_the_leaving_atom": 173}, {"atoms": "Si2–H12", "group": "H", "length_ang": 1.492, "bond_order": 0.89, "charge": -0.17, "angle_from_the_leaving_atom": 86}], "other_changing_bonds": [{"atoms": "H4–H22", "length_ang": 1.383, "bond_order": 0.12}, {"atoms": "O7–H21", "length_ang": 1.259, "bond_order": 0.38}, {"atoms": "O8–H21", "length_ang": 1.167, "bond_order": 0.46}, {"atoms": "O8–H22", "length_ang": 1.029, "bond_order": 0.67}]}, {"point": "the products' complex", "molecules": "Si₃H₈O + H₂ + 3 H₂O", "free_energy_at_25_C_kJ_per_mol": {"ωB97M-V": -23.2, "PBE0-D3(BJ)": -18.5, "r²SCAN-D4": -26.7, "LC-ωPBE-D3(BJ)": -21.3, "CCSD(T)": -21.0, "ωB97M-V in C-PCM": -22.7}, "energy_without_thermal_terms_by_ωB97M-V_kJ_per_mol": -45.6, "centre": "Si2", "centre's_charge": 0.68, "centre's_neighbours": [{"atoms": "Si2–H4", "group": "H₂, which leaves", "length_ang": 4.55, "bond_order": 0, "charge": 0.0}, {"atoms": "Si2–Si1", "group": "SiH₃", "length_ang": 2.348, "bond_order": 0.98, "charge": 0.38}, {"atoms": "Si2–Si3", "group": "SiH₃", "length_ang": 2.355, "bond_order": 0.96, "charge": 0.34}, {"atoms": "Si2–O6", "group": "OH", "length_ang": 1.672, "bond_order": 0.75, "charge": -0.9, "hydrogen_bonds_accepted": 1}, {"atoms": "Si2–H12", "group": "H", "length_ang": 1.492, "bond_order": 0.91, "charge": -0.15}], "imaginary_modes_counted_as_real_per_cm": ["56i"]}], "barrier": {"at_25_C_kJ_per_mol": {"ωB97M-V": 127.8, "PBE0-D3(BJ)": 118.0, "r²SCAN-D4": 110.8, "LC-ωPBE-D3(BJ)": 125.9, "CCSD(T)": 145.0, "ωB97M-V in C-PCM": 137.3}, "range_over_the_methods_kJ_per_mol": 34.2, "that_range_as_percent_of_ωB97M-V's_barrier": 27, "by_ωB97M-V_it_runs": "from the separate reactants to saddle 2", "its_parts_by_ωB97M-V_kJ_per_mol": {"energy_in_a_vacuum": 123.8, "the_continuum": -36.2, "zero_point_energy": -5.5, "thermal_enthalpy": -3.6, "minus_T_times_entropy": 49.4}, "the_same_rise_by_the_structures'_B3LYP-D4_kJ_per_mol": 143.6}, "rates": [{"celsius": 25, "barrier_by_ωB97M-V_kJ_per_mol": 127.8, "log10_of_the_rate_per_second_in_pure_water": {"ωB97M-V": -9.6, "PBE0-D3(BJ)": -7.9, "r²SCAN-D4": -6.6, "LC-ωPBE-D3(BJ)": -9.3, "CCSD(T)": -12.6, "ωB97M-V in C-PCM": -11.3}}, {"celsius": 80, "barrier_by_ωB97M-V_kJ_per_mol": 137.2, "log10_of_the_rate_per_second_in_pure_water": {"ωB97M-V": -7.4, "PBE0-D3(BJ)": -6.0, "r²SCAN-D4": -4.9, "LC-ωPBE-D3(BJ)": -7.1, "CCSD(T)": -10.0, "ωB97M-V in C-PCM": -8.8}}, {"celsius": 160, "barrier_by_ωB97M-V_kJ_per_mol": 151.1, "log10_of_the_rate_per_second_in_pure_water": {"ωB97M-V": -5.3, "PBE0-D3(BJ)": -4.1, "r²SCAN-D4": -3.2, "LC-ωPBE-D3(BJ)": -5.0, "CCSD(T)": -7.3, "ωB97M-V in C-PCM": -6.4}}], "another_path": {"mechanism": "direct: no adduct of the new group was found to lie on the path", "points": ["the reactants' complex", {"point": "saddle 3", "what": "Between the two ends of its descents, Si2–O7 forms, Si2–H4 breaks, H16 moves from O5 to O8, H18 moves from O6 to H4, H20 moves from O7 to O5 and H23 moves from O8 to O6.", "unstable_mode_per_cm": "463i", "that_mode_mostly_changes": ["O8–H23", "O6–H23"], "free_energy_at_25_C_kJ_per_mol": {"ωB97M-V": 128.9, "PBE0-D3(BJ)": 119.0, "r²SCAN-D4": 111.8, "LC-ωPBE-D3(BJ)": 127.0, "CCSD(T)": 146.1, "ωB97M-V in C-PCM": 138.4}, "energy_without_thermal_terms_by_ωB97M-V_kJ_per_mol": 88.6, "centre": "Si2", "centre's_charge": 0.48, "centre's_neighbours": [{"atoms": "Si2–H4", "group": "H, which leaves", "length_ang": 1.692, "bond_order": 0.55, "charge": -0.32}, {"atoms": "Si2–Si1", "group": "SiH₃", "length_ang": 2.342, "bond_order": 0.96, "charge": 0.36, "angle_from_the_leaving_atom": 84}, {"atoms": "Si2–Si3", "group": "SiH₃", "length_ang": 2.353, "bond_order": 0.95, "charge": 0.32, "angle_from_the_leaving_atom": 82}, {"atoms": "Si2–O7", "group": "OH", "length_ang": 1.815, "bond_order": 0.45, "charge": -0.94, "hydrogen_bonds_accepted": 1, "angle_from_the_leaving_atom": 173}, {"atoms": "Si2–H12", "group": "H", "length_ang": 1.492, "bond_order": 0.89, "charge": -0.17, "angle_from_the_leaving_atom": 87}], "other_changing_bonds": [{"atoms": "H4–H18", "length_ang": 1.383, "bond_order": 0.12}, {"atoms": "O5–H16", "length_ang": 1.64, "bond_order": 0.15}, {"atoms": "O6–H18", "length_ang": 1.029, "bond_order": 0.67}, {"atoms": "O6–H23", "length_ang": 1.167, "bond_order": 0.46}, {"atoms": "O8–H23", "length_ang": 1.26, "bond_order": 0.37}]}, "the products' complex"], "barrier_at_25_C_kJ_per_mol": {"ωB97M-V": 128.9, "PBE0-D3(BJ)": 119.0, "r²SCAN-D4": 111.8, "LC-ωPBE-D3(BJ)": 127.0, "CCSD(T)": 146.1, "ωB97M-V in C-PCM": 138.4}}, "net_reaction": {"about": "That bond's reaction with the neutral reagent, between separate molecules in the continuum with no explicit water, each at 1 mol/L but for water, which is pure. Against eight measured equilibria, ωB97M-V's net reactions are 28 kJ/mol (109%) too favourable for the four in which HF replaces a borate's OH, and 6 (47%) off on average for the rest.", "smiles": "O + [SiH3][SiH2][SiH3] >> O[SiH]([SiH3])[SiH3] + [H][H]", "free_energy_at_25_C_kJ_per_mol": {"ωB97M-V": -41.3, "PBE0-D3(BJ)": -34.7, "r²SCAN-D4": -45.9, "LC-ωPBE-D3(BJ)": -37.4, "CCSD(T)": -39.3, "ωB97M-V in C-PCM": -48.6}, "energy_without_thermal_terms_by_ωB97M-V_kJ_per_mol": -28.4}, "starts_in_the_search": 8955, "series": ["Si–H, with H or SiH₃ on the centre, in which what changes is the number of SiH₃ groups on the centre", "MH–H with two M′H₃ groups, in which what changes is the elements M and M′", "SiH(SiH₃)₂–H with each etchant"], "structures_ang": {"the separate cluster": ["Si 0.111 -1.782 0.814", "Si -0.860 0.305 0.353", "Si 0.521 1.559 -1.073", "H 0.327 -2.533 -0.451", "H 1.427 -1.596 1.481", "H -0.759 -2.597 1.703", "H -2.189 0.105 -0.289", "H -1.071 1.049 1.626", "H -0.070 2.893 -1.359", "H 0.709 0.839 -2.360", "H 1.854 1.757 -0.445"], "the reactants' complex": ["Si 2.056 0.649 1.864", "Si 0.568 1.787 0.450", "Si 1.386 1.812 -1.750", "H -0.773 1.150 0.489", "O -0.885 -1.729 1.697", "O 0.370 -2.041 -0.722", "O -1.640 -0.633 -1.956", "O -3.069 -0.677 0.399", "H 3.328 1.414 1.961", "H 1.497 0.497 3.234", "H 2.366 -0.701 1.325", "H 0.422 3.190 0.930", "H 0.407 2.423 -2.688", "H 1.681 0.429 -2.208", "H 2.647 2.600 -1.808", "H -0.351 -1.884 0.878", "H -1.025 -2.608 2.079", "H 1.211 -1.569 -0.826", "H -0.285 -1.528 -1.257", "H -2.231 -0.611 -1.162", "H -2.126 -1.146 -2.619", "H -2.335 -1.041 0.954", "H -3.219 0.218 0.738"], "saddle 1": ["Si 2.987 0.714 0.491", "Si 1.578 -0.983 -0.310", "Si -0.039 -1.822 1.169", "H 1.788 -1.553 -1.677", "O -2.094 -0.352 -1.786", "O -0.825 1.893 0.662", "O -3.105 1.040 -0.067", "O 0.296 0.270 -1.096", "H 3.095 0.602 1.977", "H 2.599 2.127 0.201", "H 4.376 0.546 -0.032", "H 2.579 -2.026 0.342", "H -0.271 -3.273 0.902", "H -1.388 -1.186 1.204", "H 0.507 -1.742 2.556", "H -2.251 -1.301 -1.658", "H -1.102 -0.181 -1.559", "H -2.238 1.461 0.313", "H -0.648 2.820 0.440", "H -3.503 0.508 0.644", "H -2.715 0.338 -0.865", "H 0.687 0.759 -1.837", "H -0.315 1.342 -0.012"], "intermediate 1": ["Si 0.409 -2.830 -0.965", "Si -0.741 -1.242 0.327", "Si -0.478 -1.332 2.658", "H -1.605 -0.202 -0.310", "O 0.736 1.163 -2.273", "O 0.675 0.112 0.106", "O 0.016 2.482 0.958", "O -0.129 3.313 -1.381", "H 0.375 -4.162 -0.291", "H 1.841 -2.540 -1.269", "H -0.264 -3.020 -2.286", "H -1.938 -2.263 0.459", "H 0.727 -0.659 3.229", "H -0.431 -2.754 3.113", "H -1.657 -0.721 3.343", "H 0.092 0.695 -2.827", "H 0.750 0.671 -1.381", "H 0.280 1.528 0.718", "H 1.547 -0.175 0.419", "H -0.103 3.053 -0.345", "H -0.848 2.420 1.394", "H 0.509 4.033 -1.532", "H 0.237 2.431 -1.864"], "saddle 2": ["Si 1.849 -0.143 -0.619", "Si 0.051 0.877 0.505", "Si 0.698 2.413 2.151", "H 0.436 -0.269 1.686", "O -1.387 -0.042 -2.448", "O -0.506 1.963 -0.839", "O -1.606 -2.283 -1.065", "O -0.664 -2.351 1.169", "H 2.264 0.483 -1.912", "H 1.564 -1.576 -0.927", "H 3.053 -0.141 0.263", "H -1.333 0.321 0.552", "H -0.223 2.363 3.325", "H 0.748 3.842 1.719", "H 2.058 2.074 2.663", "H -2.562 -2.448 -1.005", "H -1.498 -1.410 -1.563", "H -0.773 -0.145 -3.191", "H -1.068 0.759 -1.948", "H 0.015 -3.048 1.200", "H -1.107 -2.296 0.091", "H -0.189 -1.473 1.420", "H 0.180 2.529 -1.227"], "the products' complex": ["Si -1.098 2.939 -0.242", "Si 0.817 1.582 -0.310", "Si 0.678 -0.002 -2.047", "H -3.363 -0.188 -0.608", "O -1.228 -0.933 1.621", "O 0.918 0.814 1.171", "O 0.442 -2.937 0.734", "O 2.554 -1.289 1.256", "H -1.019 3.926 0.869", "H -1.230 3.678 -1.526", "H -2.314 2.106 -0.047", "H 2.021 2.435 -0.536", "H 0.563 0.691 -3.359", "H -0.516 -0.867 -1.865", "H 1.886 -0.871 -2.081", "H -3.417 -0.945 -0.673", "H -1.905 -0.713 0.962", "H 1.589 0.074 1.236", "H -0.544 -0.233 1.524", "H -0.241 -2.296 1.052", "H 0.366 -3.703 1.322", "H 3.169 -1.292 0.507", "H 1.873 -1.977 1.038"], "saddle 3": ["Si 2.756 1.500 -1.023", "Si 0.841 0.556 -0.060", "Si -1.121 0.899 -1.313", "H 1.092 -0.660 -1.210", "O -1.511 0.219 2.384", "O -0.064 -2.672 -0.560", "O 0.480 1.710 1.294", "O -1.626 -2.159 1.224", "H 3.950 0.629 -0.812", "H 2.579 1.626 -2.499", "H 3.134 2.856 -0.521", "H 1.016 -0.509 0.970", "H -2.004 -0.304 -1.301", "H -1.982 2.048 -0.897", "H -0.759 1.131 -2.743", "H -1.559 -1.234 1.626", "H -2.356 0.686 2.288", "H 0.458 -1.837 -0.858", "H 0.595 -3.304 -0.223", "H -0.820 0.851 2.043", "H 0.229 2.605 1.020", "H -2.527 -2.235 0.867", "H -0.802 -2.402 0.303"]}, "run_times": ["search by a learned potential (OrbMol-v2) plus a model of solvation, 4 runs (11 to 23 atoms): 17 to 966 s each on 16 vCPUs (AMD EPYC, Intel Xeon).", "convergence of saddles, with the descents to their ends, by B3LYP-D4 in C-PCM water, in PySCF, 3 runs (23 atoms): 662 to 1,101 s each on 8 vCPUs (AMD EPYC).", "relaxation of the lowest candidates by B3LYP-D4 in C-PCM water, in PySCF, 3 runs (23 atoms): 293 to 457 s each on 8 vCPUs (AMD EPYC, Intel Xeon).", "vibrations by B3LYP-D4 in C-PCM water, in PySCF, 6 runs (23 atoms): 320 to 587 s each on 16 vCPUs (AMD EPYC, Intel Xeon).", "relaxation of the lowest candidates by B3LYP-D4 in C-PCM water, in PySCF, 5 runs (2 to 12 atoms): 12 to 133 s each on 4 vCPUs (AMD EPYC).", "vibrations by B3LYP-D4 in C-PCM water, in PySCF, 5 runs (2 to 12 atoms): 4 to 235 s each on 4 vCPUs (AMD EPYC, Intel Xeon).", "search by a learned potential (OrbMol-v2) plus a model of solvation, 2 runs (2 to 3 atoms): 10 to 13 s each on 4 vCPUs (AMD EPYC).", "def2-TZVPD single points in PySCF, in four functionals in SMD water, and in ωB97M-V also in C-PCM and a vacuum, 11 runs (2 to 23 atoms): 5 to 480 s each on 4 vCPUs (AMD EPYC)."]}